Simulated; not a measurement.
{"fragment": "Rh(CH2CHCH2)(CO)", "formula": "RhC4H5O", "face": "MnP-type RhSi(011)", "about": "Part of a network of reactions for the thermal atomic layer deposition of RhSi on itself. The slab was cut from the crystal at rev-vdW-DF2's lattice (a = 5.570, b = 3.107, c = 6.393 Å), and is 7.0 Å thick, with its lowest 50% of atoms held and Si outermost. In rev-vdW-DF2 it had the lowest surface energy of 38 endings of 9 low-index faces that aren't polar, each in its smallest cell, at chemical potentials midway between those of the film's equilibria with its two neighbouring solids. In rev-vdW-DF2's tests of this slab with Cl, CO and an adatom, a finer k-mesh than the energies' moved an energy of adsorption by up to 0.02 eV (1.2%), and more held layers by 0.05 eV (3.8%), where the percentages are of those energies' mean size. The film is taken to be this form of the crystal, though it may grow in another, or be amorphous.", "method": "Plane-wave PAW DFT. rev-vdW-DF2 made the structures and vibrations, from starts that learned potentials proposed, and r²SCAN+rVV10, optB88-vdW and RPBE are single points on those structures. optB88-vdW is close kin to rev-vdW-DF2, so their agreement shows little, and RPBE has no dispersion, so it binds large fragments too weakly. A star marks what is adsorbed. Each fragment is alone in its cell on a clean face, where a film that grows is crowded and rough. Energies are electronic, with no zero-point energy unless they say so. The slab is Rh48Si48, with its lowest 48 atoms held, in a cell of 1.58 nm² by 22.5 Å, with a dipole correction. Its k-mesh is 2×2 shifted for structures and 2×2 shifted for energies, which are extrapolated from a Gaussian smearing of 0.2 eV. Each energy had a search for lower electronic states. rev-vdW-DF2's also tested for a magnet, and the other methods have spin only where it found one. Free molecules and solids were relaxed in rev-vdW-DF2 too, in cells and meshes of their own, and each method has one cutoff for them and the slab. Atoms count as bonded within 1.22 times the sum of their covalent radii plus 0.1 Å, and hollows of different stacking aren't told apart. Wavenumbers are with the slab held still, so by the reduced mass the stretch of a bond to one of its atoms is too low, by up to about half where that atom is much the lighter.", "search": "The learned potential PET-MAD relaxed 112 starts, which were made by docking it at random sites. It then tried 96 changes to the lowest. Another learned potential relaxed 144 more starts. DFT relaxed 5 of the proposed structures.", "known_errors": ["Against 9 binding energies of H, O and small molecules on Ru, Rh and Ir, derived from measurements, the mean absolute error was 0.33 eV (29% of the mean size) in rev-vdW-DF2, 0.49 (43%) in r²SCAN+rVV10, 0.33 (29%) in optB88-vdW and 0.29 (25%) in RPBE. In rev-vdW-DF2, all of them were too strong. RPBE's error is mostly that of NH₃ and two alkanes, which it binds too weakly or not at all. In rev-vdW-DF2, 7 differences between them of over 0.2 eV (0.61 on average) were 25% off, and 100% had the right sign. So rev-vdW-DF2 missed our pass mark (0.2 eV and 25%, with differences under 50% off and 85% right in sign). Trends between faces are barely tested. No measured case had a halogen, a precursor or a large ligand, or was on Mo or a compound.", "In all 26 whole reactions that were checked against tabulated enthalpies (of metal halides, carbonyls and RuO₄), all four methods put the way from the gaseous precursor to the film too far uphill, by a mean 1.6 to 1.9 eV a molecule (47% to 57% of the mean size). Their spread doesn't show this error, and how it's shared among the steps is unknown.", "A random 75 early fragments were searched again, about three times as hard and from another seed. In rev-vdW-DF2 that found a state over 0.1 eV lower (3% of a mean formation energy) in 6 of them, by at most 0.8 eV. The larger ones among them had had about 50 to 65 starts on PET-MAD, where later ones have 112."], "first_starts_that_became_something_else_on_PET-MAD": {"Rh(CO)* + CH2CHCH2*": 1, "Rh(CH2CHCH2)* + CO*": 1}, "formation_energy_eV": {"reaction": "Rh(solid) + 4 CH4(g) + H2O(g) → Rh(CH2CHCH2)(CO)* + 6.5 H2(g)", "rev-vdW-DF2": 3.17, "r²SCAN+rVV10": 3.55, "optB88-vdW": 3.01, "RPBE": 4.37, "range": "1.36 eV, 39% of their mean size (0.54 eV without RPBE)", "signs": "agree"}, "in_rev-vdW-DF2": {"bonded": "Rh to 4 Rh and 2 Si; C to 1 Si", "bonds_to_the_slab_Å": {"Rh1–Si(s)": [2.32, 2.52], "Rh1–Rh(s)": [2.77, 2.81, 2.96, 3.01], "C7–Si(s)": [1.95]}, "own_bonds_Å": {"Rh1–C2": 2.3, "C2–C5": 1.38, "C5–C7": 1.49, "Rh1–C10": 1.87, "C10–O11": 1.16}, "bader_charge_e": -0.82, "bader_charges_e": {"Rh1": -0.12, "C2": -0.1, "C5": -0.04, "C7": -0.58, "C10": 0.94, "O11": -1.12}, "work_function_eV": {"clean": 4.84, "with_it": 4.6}, "d_band_centre_of_the_bonded_atoms_when_clean_eV": -2.06, "largest_move_of_a_slab_atom_Å": 0.28, "poses_and_their_eV_above_it_on_the_structures_mesh": [["Rh to 4 Rh and 2 Si; C to 1 Si", 0.0], ["Rh to 4 Rh and 2 Si; C to 1 Si", 0.08], ["Rh to 4 Rh and 2 Si; C to 1 Si; C to 1 Rh", 0.16], ["Rh to 4 Rh and 2 Si; C to 1 Si", 0.27]], "structure_Å": "Rh1 0.00 0.00 1.04; C2 -0.48 -1.26 2.90; H3 0.40 -1.23 3.54; H4 -1.32 -0.63 3.20; C5 -0.74 -2.39 2.15; H6 -1.75 -2.49 1.71; C7 0.10 -3.62 2.07; H8 -0.44 -4.43 2.61; H9 1.07 -3.48 2.56; C10 0.93 1.19 2.13; O11 1.44 1.93 2.86; Si(s) 0.07 0.10 -1.48; Rh(s) 0.21 2.41 -0.75; Rh(s) 0.76 -2.10 -0.91; Rh(s) -1.92 -1.13 -0.61; Rh(s) 2.32 0.48 -0.48; Si(s) -1.77 1.24 0.20; Si(s) 0.43 -4.27 0.26"}, "run_times": ["a search for a fragment's poses with the learned potential PET-MAD (107 atoms): 766 s on 16 vCPUs (AMD EPYC).", "relaxations with a learned potential, and not DFT (107 atoms): 32 s on one shared H100.", "rev-vdW-DF2 relaxation of a slab, 6 runs (96 to 107 atoms): 34 to 636 s each on 16 vCPUs (AMD EPYC, Intel Xeon).", "rev-vdW-DF2 single point on a slab, with a search for lower electronic states, 3 runs (96 to 107 atoms): 20 to 361 s each on 16 vCPUs (AMD EPYC).", "r²SCAN+rVV10 single point on a slab, with a search for lower electronic states, 2 runs (96 to 107 atoms): 98 to 159 s each on 16 vCPUs (AMD EPYC).", "optB88-vdW single point on a slab, with a search for lower electronic states, 2 runs (96 to 107 atoms): 34 to 41 s each on 16 vCPUs (AMD EPYC).", "RPBE single point on a slab, with a search for lower electronic states, 2 runs (96 to 107 atoms): 19 to 46 s each on 16 vCPUs (AMD EPYC, Intel Xeon).", "rev-vdW-DF2 force constants of an adsorbate by finite differences in the DFT code, 2 runs (107 atoms): 749 to 822 s each on 16 vCPUs (AMD EPYC)."]}